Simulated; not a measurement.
{"formula": "K2AgAuH6", "space_group": "I4/mmm", "property": "Mössbauer parameters", "of": {"nucleus": "197Au"}, "method": {"name": "r²SCAN", "program": "dft", "known_error": "Those of linear gold(I) were 11 to 38% too small, and those of square-planar gold(III) up to 1.9 mm/s off, most of all where the measured one is near zero."}, "notes": ["Spin–orbit coupling is left out, which can move the gradients at and beside Au. In our tests it moved some heavy elements' by next to nothing, and Bi's in Bi₂Se₃ by over half.", "The line was fitted to shifts from −1.47 to +2.45 mm/s, so one outside that range may be further off.", "The remaining notes are on the crystal's structure and ground state.", "The gap in r²SCAN is typically 20 to 30% too narrow, by our tests."], "structure": {"cell": {"a": 5.699, "c": 8.814}, "sites": [["K", "4d", 0, 0.5, 0.25], ["Ag", "2a", 0, 0, 0], ["Au", "2b", 0, 0, 0.5], ["H", "4e", 0, 0, 0.1944], ["H", "8h", 0.2945, 0.2945, 0]], "relaxed_in": "r²SCAN", "starting_structure": "a calculated one, made by putting other elements into a structure from the Materials Project or the Crystallography Open Database and relaxing it with the learned potential PET-OMat"}, "values": {"sites": {"Au": {"isomer_shift_mm_per_s": null, "quadrupole_splitting_mm_per_s": 7.81, "Vzz_1e21_V_per_m2": 73.6, "asymmetry": 0, "Vzz_axis": "along c"}}}, "ground_state": {"method": "r²SCAN", "program": "dft", "energy_above_hull_meV_per_atom": 17, "magnetic_order": "none"}, "notes_on_the_results": {"notes": ["The parameters are for atoms at rest. Velocities are for the γ ray of 77.3 keV. The splitting has the sign of eQVzz, for the ground level's tabulated quadrupole moment Q of +547 mb (Stone, IAEA, INDC(NDS)-0833, 2021).", "At Au the isomer shift comes out as +4.80 mm/s.", "By Löwdin's projections in the DFT code, Au's d orbitals hold 9.46 electrons, and dxy + dx²−y² − (dxz + dyz)/2 − dz² is −0.37, with z along the axis of Vzz. These counts move charge from anions to cations, so they compare only between sites with like neighbours, and to about 0.03 electron. A positive imbalance makes Vzz more positive, but uneven p orbitals, which aren't counted, often outweigh it.", "The isomer shift is against a source in Pt, from the density at the nucleus by a straight line that is fitted to the measured shifts of 12 sites. It misses those by nearly a fifth of their range, so the shift isn't given as a value."]}, "run_times": {"this_property": ["r²SCAN single point with electric field gradients (10 atoms, 7×7×7 k-mesh): 24 s on 4 vCPUs (Intel Xeon).", "r²SCAN single point (10 atoms, 7×7×7 k-mesh): 13 s on 4 vCPUs (Intel Xeon).", "Together these used 2.5 vCPU-minutes."]}}